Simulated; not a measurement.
{"formula": "Tl2InAt3", "space_group": "Immm", "property": "refractive index and optical absorption", "method": {"name": "r²SCAN with spin–orbit coupling, by independent particles, with the shift that would give HSE06's gap without the coupling, and without excitons, local fields or phonons", "program": "dft", "known_error": "In our tests it missed 15 measured gaps of compounds of Tl, Pb or Bi by 0.4 eV on average, mostly too low, and eight refractive indices were 4% too high."}, "notes": ["Each transition is smeared by 0.1 eV, which limits how well an onset is placed.", "In our tests on five halides of Tl or Pb, HSE06's gap with the coupling was 0.4 to 1.0 eV narrower than the measured one.", "The remaining notes are on the crystal's structure and ground state.", "Nearly all the compounds of At from which the hull is built are copies of like elements' compounds, so a missing competing phase is likelier than usual.", "Spin–orbit coupling, left out unless a result names it, is strong in At. In our r²SCAN tests it raised four astatides' formation energies by 0.2 eV per At atom, lowered KAtF₄'s by as much, and narrowed the astatides' gaps by up to 0.9 eV.", "The ground state's two gaps alone don't show whether spin–orbit coupling has inverted the bands.", "The gap in r²SCAN+rVV10 is typically 20 to 30% too narrow, by our tests.", "With spin–orbit coupling a gap in r²SCAN+rVV10 is usually too narrow, unless the bands are inverted, so it needn't be nearer the real one than the gap without."], "caution": "Some of these results are doubtful; see the notes after them.", "values": {"refractive_index_at_long_wavelengths": 3.05, "electronic_permittivity": 9.32, "refractive_index_at_589_nm": 3.79, "refractive_index_at_589_nm_by_polarisation": {"along a": 3.73, "along b": 3.92, "along c": 3.7}, "birefringence_at_long_wavelengths": 0.01, "birefringence_at_589_nm": 0.212, "abbe_number": null, "onset_of_direct_absorption_at_1_per_μm_eV": 1.16, "onset_above_band_gap_eV": 0.04, "onset_of_direct_absorption_at_10_per_μm_eV": 1.9, "direct_absorption_at_589_nm_per_μm": 18, "efficiency_of_an_ideal_solar_cell_0.5_μm_thick_by_direct_absorption_percent": 31.5}, "structure": {"cell": {"a": 4.974, "b": 7.031, "c": 14.908}, "sites": [["Tl", "4i", 0, 0, 0.3323], ["In", "2a", 0, 0, 0], ["At", "2d", 0.5, 0, 0.5], ["At", "4j", 0.5, 0, 0.1646]], "relaxed_in": "r²SCAN+rVV10", "starting_structure": "a guess, made by putting other elements into another crystal's structure, with its cell estimated from like compounds, by learned potentials and a fit to DFT's volumes"}, "ground_state": {"method": "r²SCAN+rVV10", "program": "dft", "energy_above_hull_meV_per_atom": 29, "magnetic_order": "none"}, "notes_on_the_results": {"notes": ["Every transition is moved up by 0.20 eV, which without the coupling would make the least direct gap 1.56 eV, as in HSE06. The coupling narrows r²SCAN's least direct gap by 0.44 eV, to 0.92 eV, which the shift makes 1.12 eV. It narrows r²SCAN's band gap by 0.44 eV, and the same change turns the 1.56 eV in HSE06 into 1.12 eV.", "The polarisations' onsets lie close together: their spread, from where one reaches 1 per μm to where all do, is 0.02 eV.", "Up to 8 eV, the mean ε₂, smoothed by 0.1 eV, has peaks of 15 at 3.4 eV and 4.6 at 7.4 eV.", "Light of 589 nm lies above the direct gap, so the index there is the real part of a complex one, which we haven't tested and which can change fast with the wavelength. The mean index rises by 0.0200 from 656 to 486 nm, for an Abbe number of 139.5, which doesn't count, since the crystal absorbs at or near those wavelengths.", "Sunlight (AM1.5G) offers 43.9 mA/cm² above the band gap of 1.12 eV, of which a film 500 nm thick on a mirror, with no reflection at its front, absorbs 41.7. With only the radiative loss of a perfect absorber with that gap, a film's efficiency would be 31.5%.", "Without the coupling, by the same functional and shift, absorption would reach 1 per μm at 1.67 eV, which is 0.11 eV above its band gap of 1.56 eV; at 589 nm the absorption would be 3.9 per μm and the index 3.26; a film's efficiency would be 27.1%."]}, "run_times": {"this_property": ["r²SCAN single point, 2 runs (6 atoms): 11 s (48 k-points) and 22 s (144 k-points) on 4 vCPUs (Intel Xeon).", "r²SCAN single point with band energies, 2 runs (6 atoms, 48 k-points): 11 s (bands at 10 k-points) and 19 s (bands at 44 k-points) on 4 vCPUs (Intel Xeon).", "HSE06 single point with band energies (6 atoms, 72 k-points, bands at 2 k-points): 44 s on 16 vCPUs (Intel Xeon).", "r²SCAN+SOC single point with band energies (6 atoms, 48 k-points, with a search for the band edges over many further k-points): 1.8 min on 16 vCPUs (Intel Xeon).", "r²SCAN+SOC single point with independent-particle optics (6 atoms, 135 k-points, 3,645-point k-mesh for the optics, 88 empty bands): 30 min on 32 vCPUs (Intel Xeon).", "r²SCAN single point with independent-particle optics (6 atoms, 135 k-points, 3,645-point k-mesh for the optics, 44 empty bands): 3.8 min on 16 vCPUs (Intel Xeon).", "r²SCAN single point with independent-particle optics (6 atoms, 64 k-points, 44 empty bands, k·p interpolation between the k-points): 5.0 min on 4 vCPUs (Intel Xeon).", "Together these used 18 vCPU-hours."]}}